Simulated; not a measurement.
{"formula": "MgO2", "space_group": "Pa-3", "property": "surface energy and band edges", "of": {"face": "(2 1 0)", "terminations": ["O, with Mg at 0.19 Å beneath it as cut", "O, with Mg at 0.58 Å beneath it as cut"]}, "method": {"name": "r²SCAN on a slab, with HSE06 for the band edges that are marked so", "program": "dft", "known_error": "In our tests on ten faces, ionisation energies were on average 0.4 eV off in HSE06 and 0.8 in r²SCAN, and up to 1.1 and 1.7 too low (MgO), and seven faces' affinities 0.3 and 0.4 eV off on average, and up to 0.9 and 1.2; the surface energy is untested."}, "notes": ["The band edges are the crystal's own, and leave out the face's states in the gap, which either side may hold.", "The cut breaks 23.0 Mg–O (2.08 Å) bonds per nm², for the two new faces together.", "The slab's two sides differ, so its energy and stress are their means, and any pair of numbers is in the order of the terminations.", "The slab is bare and stoichiometric. A learned potential (PET-OMat) chose its cut and starting positions, from which r²SCAN relaxed it, with its middle held. A reconstruction may have been missed.", "The remaining notes are on the crystal's structure and ground state.", "The gap in r²SCAN is typically 20 to 30% too narrow, by our tests."], "values": {"mean_surface_energy_J_per_m2": 1.61, "ionisation_energy_eV": [6.23, 6.31], "electron_affinity_eV": [1.54, 1.62], "ionisation_energy_hse06_eV": [7.15, 7.2], "electron_affinity_hse06_eV": [0.8, 0.84], "filled_surface_states_above_valence_top_eV": 0.76, "empty_surface_states_below_conduction_bottom_eV": 0.47, "mean_tensile_surface_stress_averaged_over_directions_N_per_m": 0.8, "outer_atoms_move_out_from_slab_middle_A": [{"O": -0.01}, {"O": -0.06}]}, "structure": {"cell": {"a": 4.834}, "sites": [["Mg", "4a", 0, 0, 0], ["O", "8c", 0.4112, 0.4112, 0.4112]], "relaxed_in": "r²SCAN", "starting_structure": "a calculated one from the Materials Project", "slab": {"atoms": 96, "thickness_A": 17.3, "surface_cell": {"a": 4.83, "b": 10.81, "gamma": 90.0}}}, "ground_state": {"method": "r²SCAN", "program": "dft", "energy_above_hull_meV_per_atom": 121, "magnetic_order": "none"}, "run_times": {"this_property": ["The learned potential PET-OMat, first guess at the structure, which DFT may not use (12 atoms): 10 s on 4 vCPUs (AMD EPYC).", "The learned potential PET-OMat, screening and relaxations of candidate slabs, 3 runs (at most 128 atoms): from 71 s (1 face) to 3.5 min (9 faces) on 16 vCPUs, summing to 6.8 min.", "r²SCAN relaxation in a fixed cell, 8 runs (cell with vacuum): from 27 s (36 atoms, 16 k-points, 4 steps) to 8.0 min (96 atoms, 8 k-points, 5 steps) on 16 vCPUs (AMD EPYC), summing to 17 min.", "r²SCAN single point, 9 runs: from 3 s (12 atoms, 120 k-points) to 30 s (36 atoms, 9 k-points, cell with vacuum) on 4 vCPUs (AMD EPYC), summing to 2.4 min.", "r²SCAN single point, 7 runs (cell with vacuum): from 23 s (60 atoms, 15 k-points) to 71 s (96 atoms, 10 k-points) on 16 vCPUs, summing to 4.5 min.", "r²SCAN single point with band energies, 4 runs (cell with vacuum): from 73 s (60 atoms, 25 k-points, bands at 28 k-points) to 4.2 min (96 atoms, 10 k-points, bands at 18 k-points) on 16 vCPUs (AMD EPYC), summing to 8.1 min.", "r²SCAN single point with band energies (12 atoms, 54 k-points, bands at 1 k-point): 1 s on 4 vCPUs (AMD EPYC).", "HSE06 single point with band energies (12 atoms, 54 k-points, bands at 2 k-points): 13 s on 16 vCPUs (AMD EPYC).", "HSE06 single point, 4 runs (cell with vacuum): from 66 s (36 atoms, 9 k-points) to 7.1 min (60 atoms, 6 k-points) on 16 vCPUs (AMD EPYC), summing to 11 min.", "Together these used 13 vCPU-hours.", "These runs were for 4 cuts of its faces together."]}}